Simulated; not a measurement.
{"formula": "Cd2GeO4", "space_group": "Pnma", "property": "the band gap in the modified Becke–Johnson potential, a semilocal stand-in for a hybrid", "method": {"name": "the mBJ potential, starting from the crystal as relaxed in r²SCAN", "program": "VASP 6.6.1", "run_in": "mBJ", "in_general": "Tran and Blaha's potential (2009) is made for gaps. It is self-consistent on the ground state's structure and magnetic order, without spin–orbit coupling. In our tests against measured gaps, it erred by 0.2 eV without bias for 29 common s–p semiconductors, where r²SCAN was 0.55 too low. mBJ averaged 0.7 too low for wide-gap insulators, 0.4 for empty d shells and 1.3 for copper(I). Open d shells can be far off. VASP gives the potential and its levels, and our own scripts find the band edges.", "caveats": ["The authors of mBJ fitted its two parameters to the measured band gaps of 23 solids, and this crystal may have been among them."]}, "structure": {"cell": {"a": 11.179, "b": 6.597, "c": 5.22}, "sites": [["Cd", "4a", 0, 0, 0], ["Cd", "4c", 0.2197, 0.25, 0.4883], ["Ge", "4c", 0.4017, 0.25, 0.933], ["O", "4c", 0.0471, 0.25, 0.7105], ["O", "4c", 0.4038, 0.25, 0.2668], ["O", "8d", 0.1652, 0.539, 0.2801]], "relaxed_in": "r²SCAN", "starting_structure": "a measured one from the Crystallography Open Database"}, "values": {"band_gap_in_mBJ_in_eV": 3.43, "excess_of_the_least_direct_gap_over_the_band_gap_in_mBJ_in_eV": 0}, "notes_on_the_results": {"notes": ["Band gap in mBJ, by VASP, on the structure that r²SCAN gave: 3.43 eV, direct, at Γ.", "The potential's strength c, which follows from the cell's mean of |∇ρ|/ρ, is 1.42. Becke and Johnson's own potential has c = 1.", "Band gap in r²SCAN itself, by our DFT code in the ground state: 1.75 eV, direct, at Γ."]}, "run_times": {"this_calculation": ["VASP, mBJ ground state and band-edge search (28 atoms, 24 k-points): 9.8 min on 16 vCPUs (Intel Xeon)."]}}